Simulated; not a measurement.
{"formula": "Mg2Rh5Si2As", "space_group": "P4/mbm", "property": "orbital make-up of the electronic states", "method": {"name": "r²SCAN, with Löwdin's projections of the states", "program": "our DFT code", "known_error": "In our tests on 61 crystals, our DFT code and VASP agreed within 0.05 eV on a centre and 1 point on a share nine times in ten, but another choice of orbitals often changes a share by 10 to 60% of itself, and typically moves a centre by 0.1 eV, or by 0.3 for an early metal's d and 0.7 for a metal's p."}, "notes": ["Our DFT code projects the states on free atoms' orbitals, made orthogonal by Löwdin's method, and our own script averages over energy, so counts and shares are approximate.", "A shell's centre is the mean energy of the middle 80% of its filled states, over all its element's atoms, and its marks are the means around their 10% and 90% points. Its count includes its share of the bonds, so a formally empty shell has one too.", "Energies are from the Fermi level, and states are counted down to −12 eV, or −17 for Si 3p, As 4s and As 4p. A shell may have gaps between its marks, so its centre is a mean and needn't be a level. Weight in a distant band can pull a mark far out, and the centre too.", "Densities of states are of both spins, and are converged to about 5%, except beside narrow peaks and in dips. Those at the Fermi level are averaged over about 0.1 eV, so beside a steep edge they take in its tail.", "The rest of the states lies in shells that aren't named, such as most elements' outer s, or in no orbital, as between the atoms. Most metals' empty p shells aren't projected on, so their neighbours' counts and shares take in part of that weight."], "values": {"filled_shells": {"Rh 4d": {"electrons_per_atom": 8.5, "centre_eV": -3.03, "lower_mark_eV": -5.5, "upper_mark_eV": -1.2}, "Si 3p": {"electrons_per_atom": 2.8, "centre_eV": -4.91, "lower_mark_eV": -6.7, "upper_mark_eV": -1.8}, "As 4s": {"electrons_per_atom": 1.6, "centre_eV": -12.11, "lower_mark_eV": -13.1, "upper_mark_eV": -6.0}, "As 4p": {"electrons_per_atom": 3.6, "centre_eV": -4.6, "lower_mark_eV": -6.7, "upper_mark_eV": -1.1}}, "states_at_the_fermi_level_per_eV_per_atom": 0.21, "mean_states_per_eV_per_atom_in_ranges_from_the_fermi_level": {"−1.5 to 0 eV": 0.54, "−0.3 to 0 eV": 0.23, "0 to 0.3 eV": 0.38, "0 to 1.5 eV": 0.43}, "shares_at_the_fermi_level_percent": {"Rh 4d": 54, "As 4p": 11, "Si 3p": 8, "As 4s": 3, "the rest": 24}, "states_at_the_fermi_level_per_eV_per_atom_of_its_element": {"Rh 4d": 0.23, "Si 3p": 0.084, "As 4s": 0.058, "As 4p": 0.24}}, "structure": {"cell": {"a": 9.373, "c": 3.344}, "sites": [["Mg", "4g", 0.1705, 0.6705, 0], ["Rh", "2c", 0, 0.5, 0.5], ["Rh", "8j", 0.075, 0.2047, 0.5], ["Si", "4g", 0.3712, 0.8712, 0], ["As", "2a", 0, 0, 0]], "relaxed_in": "r²SCAN", "starting_structure": "a calculated one from the Alexandria database"}, "ground_state": {"method": "r²SCAN", "program": "our DFT code", "energy_above_hull_meV_per_atom": 82, "magnetic_order": "none"}, "notes_on_the_results": {"notes": ["Within 1.5 eV of the Fermi level the density of states, per eV and atom and averaged over about 0.1 eV, is highest (1.09) at −1.30 eV. Within 1.5 eV of the Fermi level it is lowest (0.21) at −0.05 eV."]}, "run_times": {"this_property": ["Our DFT code, r²SCAN single point with density of states (20 atoms, 176 k-points, 980-point k-mesh for the density of states): 44 s on 16 vCPUs (Intel Xeon)."]}}